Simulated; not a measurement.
{"formula": "FrTlCl3", "space_group": "Fm-3m", "property": "electric field gradients and quadrupole couplings", "method": {"name": "r²SCAN+rVV10", "program": "dft", "known_error": "In our tests on 74 crystals, 83 quadrupole couplings of various elements lay typically 10% from the measured ones, and within 25% four times in five, though small ones can be far off."}, "notes": ["The gradients are for atoms at rest. Vzz is the tensor's principal value of largest size. A coupling is the size of eQVzz/h, for the isotope's tabulated quadrupole moment Q (Stone, IAEA, INDC(NDS)-0833, 2021). A site's number counts its element's sites in the structure's order.", "Spin–orbit coupling is left out, which can move the gradients at and beside Tl. In our tests it moved some heavy elements' by next to nothing, and Bi's in Bi₂Se₃ by over half.", "The remaining notes are on the crystal's structure and ground state.", "Nearly all the compounds of Fr from which the hull is built are copies of like elements' compounds, so a missing competing phase is likelier than usual.", "The gap of a halide in r²SCAN+rVV10 is typically 25 to 35% too narrow, by our tests."], "structure": {"cell": {"a": 11.085}, "sites": [["Fr", "8c", 0.25, 0.25, 0.25], ["Tl", "4a", 0, 0, 0], ["Tl", "4b", 0.5, 0.5, 0.5], ["Cl", "24e", 0.2344, 0, 0]], "relaxed_in": "r²SCAN+rVV10", "starting_structure": "a guess, made by putting other elements into another crystal's structure, with its cell estimated from like compounds, by learned potentials and a fit to DFT's volumes"}, "values": {"sites": {"Fr": {"Vzz_1e21_V_per_m2": 0.0}, "Tl1": {"Vzz_1e21_V_per_m2": 0.0}, "Tl2": {"Vzz_1e21_V_per_m2": 0.0}, "Cl": {"Vzz_1e21_V_per_m2": 13.7, "asymmetry": 0.0, "Vzz_axis": "along ⟨100⟩ (towards a neighbouring Tl)", "isotope": "35Cl", "quadrupole_coupling_size_MHz": 27.1, "highest_NQR_line_MHz": 13.6}}}, "ground_state": {"method": "r²SCAN+rVV10", "program": "dft", "energy_above_hull_meV_per_atom": 5, "magnetic_order": "none"}, "notes_on_the_results": {"notes": ["Among the atoms of Cl, Vzz lies along 3 different directions.", "By Löwdin's projections, Cl's p orbital along the axis of Vzz holds 1.64 electrons, and the two across it 1.93 each on average. These counts move charge from anions to cations, so they compare only between sites with like neighbours, and to about 0.03 electron. In our tests such counts followed large changes of a gradient, but not always those of about 10%."]}, "run_times": {"this_property": ["r²SCAN+rVV10 single point with electric field gradients (10 atoms, 5×5×5 k-mesh): 20 s on 4 vCPUs (Intel Xeon).", "r²SCAN+rVV10 single point (10 atoms, 5×5×5 k-mesh): 21 s on 4 vCPUs (Intel Xeon).", "Together these used 2.7 vCPU-minutes."]}}